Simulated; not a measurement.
{"formula": "BaRu2P2", "space_group": "I4/mmm", "property": "phonon-limited electrical resistivity", "method": {"name": "Harmonic phonons and their coupling to the electrons by linear response in r²SCAN, without spin–orbit coupling, and then the Boltzmann equation, whose result our own script scales to the converged plasma energy", "program": "dft", "known_error": "In our tests it gave 0.35 to 1.6 times the measured resistivities of 37 compounds, and typically 0.85 times."}, "notes": ["The mesh of phonons stands for a supercell 11 Å wide. The electrons' smearing of 0.4 eV, with which the phonons were calculated, can hide a weak charge-density wave. For the sums over the Fermi surface, the phonons and their coupling were interpolated onto a much denser mesh.", "The resistivity that is given without an axis is the inverse of the conductivity's mean over directions, the mean free path is a mean too, and the plasma energy a root mean square.", "In our tests on 20 superconductors, λ in r²SCAN was typically 1.5 times the value inferred from experiment."], "caution": "Some of these results are doubtful; see the notes after them.", "values": {"resistivity_300K_microohm_cm": 21, "resistivity_by_axis_300K_microohm_cm": {"a": 18, "c": 30}, "resistivity_rise_300K_percent_per_K": 0.39, "resistivity_77K_microohm_cm": 2.9, "resistivity_of_8nm_wire_along_best_of_three_axes_300K_microohm_cm": 40, "current_weighted_mean_free_path_300K_nm": 12, "drude_lifetime_300K_fs": 21, "electronic_thermal_conductivity_by_wiedemann_franz_300K_W_per_m_K": 35, "plasma_energy_eV": 3.3, "plasma_energy_by_axis_eV": {"a": 3.7, "c": 2.6}, "root_mean_square_fermi_speed_1e6_m_per_s": 0.51, "states_of_both_spins_at_fermi_level_per_eV_per_atom": 0.33, "electron_phonon_coupling_lambda": 0.23, "transport_electron_phonon_coupling": 0.24, "phonon_energy_below_which_half_of_the_transport_coupling_lies_meV": 19, "phonon_energy_below_which_half_of_the_resistivity_at_77K_lies_meV": 13}, "structure": {"cell": {"a": 4.035, "c": 12.237}, "sites": [["Ba", "2a", 0, 0, 0], ["Ru", "4d", 0, 0.5, 0.25], ["P", "4e", 0, 0, 0.3423]], "relaxed_in": "r²SCAN", "starting_structure": "a calculated one from the Materials Project"}, "ground_state": {"method": "r²SCAN", "program": "dft", "energy_above_hull_meV_per_atom": 0, "magnetic_order": "none"}, "notes_on_the_results": {"notes": ["In μΩ cm, the resistivity is 1207 times the transport coupling, λ_tr, over the square of the plasma energy in eV, times 0.92 for how fully 300 K excites the phonons, and times 0.91 for the rest: the current favours the states that scatter least, and the bands change within kT of the Fermi level. The rise with temperature and the value at 77 K are by Ziman's formula, which at 77 K lay 10 to 80% above the full Boltzmann equation in our tests.", "The wire is a square one along a, the best of three directions at right angles, whose walls scatter every electron diffusely. Wires in other directions may differ: in our two tests on cubic metals, they gave up to 7% more in NiAl, and about twice as much in ReO₃.", "The mean free path isn't scaled to the converged plasma energy, and its convergence with the mesh for the Fermi surface wasn't checked. With an eighth of the points on the mesh for the Fermi surface, the resistivity comes out within 1%, and the wire's differs by under 1%. The full mesh's density of states is within 3% of the converged one. The phonons' own mesh wasn't refined. At q = (0.5, 0, 0.5) in the reciprocal axes of the cell that is given, where a distortion would double the primitive cell, the phonons are merely interpolated, so an instability there could be missed."]}, "run_times": {"this_property": ["r²SCAN single point, 2 runs (5 atoms): 5 s (100 k-points) and 11 s (864 k-points) on 4 vCPUs (AMD EPYC).", "r²SCAN relaxation (5 atoms, 400 k-points, 2 steps): 8 s on 4 vCPUs (AMD EPYC).", "r²SCAN DFPT electron–phonon coupling with its ground state, Boltzmann resistivity and Eliashberg equations (5 atoms, 432 k-points, 16-point q-mesh, 8,192-point fine k- and q-mesh): 60 min on 16 vCPUs (AMD EPYC).", "Together these used 16 vCPU-hours."]}}